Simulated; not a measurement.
{"formula": "Ba3Zr2O7", "space_group": "I4/mmm", "property": "point defect", "of": {"defect": "La on Ba's site", "site": ["Ba", "4e", 0, 0, 0.186]}, "method": {"name": "HSE06 supercell at one k-point, with the atoms held where r²SCAN left them after a search in PBEsol, and corrected for its size", "program": "VASP 6.6.1, with our DFT code for the band gap and the permittivities, and pydefect 0.10.1 for the correction", "known_error": "Twenty donors' levels were 0.13 eV from measured ones on average, but the eight deeper than 0.1 eV were 0.3 off and the worst 1.2."}, "notes": ["Charges from +1 to −1 were calculated, in a supercell of 108 atoms whose images lie 12.6 Å apart. There, at one mean-value k-point, away from Γ, VASP relaxed eleven defect structures with PBEsol, and then, with r²SCAN, the best at each charge that the defect held. A relaxation stops, often at its first step in the second functional, once it is predicted to gain under 4 meV more in the first or 8 meV in the second, and that gain is counted. One that runs out of steps may have up to 50 meV left. The size correction (after Kumagai and Oba) uses a static permittivity of 24 to 45 by axis. Of two sites it is on the one that is lowest at a charge of +1, by 0.39 eV in PBEsol. Its other charges were started only there, and on another site its levels may differ.", "Only the nearest neighbours are listed, so longer bonds may be left out.", "The remaining notes are on the crystal's structure and ground state.", "The gap in r²SCAN is typically 20 to 30% too narrow, by our tests."], "caution": "Some of these results are doubtful; see the notes after them.", "values": {"host_band_gap_eV": 4.68, "stable_charges": null, "transition_levels": [{"charges": "+1/0", "above_valence_band_eV": null, "below_conduction_band_eV": null}]}, "structure": {"cell": {"a": 4.204, "c": 21.853}, "sites": [["Ba", "2a", 0, 0, 0], ["Ba", "4e", 0, 0, 0.186], ["Zr", "4e", 0, 0, 0.4027], ["O", "2b", 0, 0, 0.5], ["O", "4e", 0, 0, 0.307], ["O", "8g", 0, 0.5, 0.0962]], "relaxed_in": "r²SCAN", "starting_structure": "a calculated one from the Materials Project"}, "ground_state": {"method": "r²SCAN", "program": "our DFT code", "energy_above_hull_meV_per_atom": 0, "magnetic_order": "none"}, "notes_on_the_results": {"notes": ["VASP then ran HSE06 on two of the defect's structures and on the perfect cell, with the atoms held. Those are the states that were stable in r²SCAN or might become so, with any other spin that lay lowest in PBEsol but that neither of the two could hold, and the hybrid hasn't tested any other charge. The valence-band top is the perfect cell's highest level, moved by r²SCAN's step from its k-point to the true top, and the gap of 4.7 eV is HSE06's by our DFT code.", "The study in r²SCAN has these doubts. At a charge of 0 the electron settles on La, whose empty 4f levels r²SCAN puts too low, so that charge's energy and levels aren't settled. The hybrid ran only on its structures, so a level beside a charge of 0 isn't settled here either.", "As the Fermi level rises through the gap, the defect's charge seems to go from +1 to 0. (+1/0) is shallow: no deeper state of its electron was found, and a hydrogen-like model with a calculated band mass of 0.54 free-electron masses binds it by under 0.01 eV. No negative state was found to be stable in the gap (but no starting structure put a second electron into the first one's distortion).", "Counting from the valence-band top, the study from r²SCAN's energies, in the same gap, has (+1/0) at 4.57 eV. That study's energy at a charge of 0 isn't plain r²SCAN's, whose self-interaction tends to spread a carrier. The trapped electron's energy is taken from its orbital, as calculated in the same structure without that carrier. Not all of that study's levels are settled.", "At a charge of +1, it has 9 O at 2.48 to 2.91 Å, where Ba had 9 O at 2.64 to 2.98 Å.", "Where La has a partly filled d or f shell, its levels are less sure, since its structures and spins come from semilocal functionals, and a hybrid too can misplace such a shell. At a charge of −1 the extra electrons spread widely from each of the search's usual starting structures that settled in PBEsol, whose conduction band lies too low. So four distorted starting structures were relaxed again at a k-point where that band lies 0.42 eV higher. None gave a settled structure with those electrons localised in the gap. A DX centre isn't ruled out.", "HSE06 often makes so wide a gap too narrow, by a few tenths of an eV or, in the widest, by over 2 eV, so levels may lie further from one edge or both than is given, and one just inside the true gap may be missed."]}, "run_times": {"this_property": ["Our DFT code, r²SCAN single point (12 atoms, 64 k-points): 7 s on 4 vCPUs (Intel Xeon 6975P-C).", "Our DFT code, HSE06 single point with band energies (12 atoms, 25 k-points, bands at 5 k-points): 49 s on 16 vCPUs (AMD EPYC).", "Our DFT code, r²SCAN single point with band energies (12 atoms, 147 k-points, bands at 4 k-points): 11 s on 4 vCPUs (AMD EPYC).", "Our DFT code, r²SCAN DFPT Γ-point phonons, permittivity and Born charges with their ground state (12 atoms, 64 k-points, further k-points of its own for the field's response): 58 s on 4 vCPUs (AMD EPYC).", "pydefect, finite-size charge corrections, 15 runs: 2 to 5 s each on 4 vCPUs, summing to 42 s.", "Its runs, timed or not, include those on the perfect crystal, and the semilocal search for the defect's structures."]}}